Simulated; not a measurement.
{"formula": "KNaTe", "space_group": "Pnma", "property": "point defect", "of": {"defect": "I on Te's site"}, "method": {"name": "HSE06 supercell at one k-point, with the atoms held where r²SCAN+rVV10 left them after a search in PBEsol, and corrected for its size", "program": "VASP 6.6.1, with our DFT code for the band gap and the permittivities, and pydefect 0.10.1 for the correction", "known_error": "Twenty donors' levels were 0.13 eV from measured ones on average, but the eight deeper than 0.1 eV were 0.3 off and the worst 1.2."}, "notes": ["Charges from +1 to −1 were calculated, in a supercell of 48 atoms whose images lie 12.5 Å apart. There, at one k-point, VASP relaxed eight defect structures with PBEsol, and then, with r²SCAN+rVV10, the best at each charge that the defect held. A relaxation stops, often at its first step in the second functional, once it is predicted to gain under 4 meV more in the first or 8 meV in the second, and that gain is counted. One that runs out of steps may have up to 50 meV left. The size correction (after Kumagai and Oba) uses a static permittivity of 7.4 to 8.1 by axis.", "A DX centre isn't ruled out, since the search has missed that deep state of charge −1 in other such donors. Only the nearest neighbours are listed, so longer bonds may be left out.", "The remaining notes are on the crystal's structure and ground state.", "The gap in r²SCAN+rVV10 is typically 20 to 30% too narrow, by our tests.", "With spin–orbit coupling a gap in r²SCAN+rVV10 is usually too narrow, so it needn't be nearer the real one than the gap without."], "caution": "Some of these results are doubtful; see the notes after them.", "structure": {"cell": {"a": 8.491, "b": 5.106, "c": 9.186}, "sites": [["K", "4c", 0.0113, 0.25, 0.1892], ["Na", "4c", 0.1473, 0.25, 0.5747], ["Te", "4c", 0.2767, 0.25, 0.8952]], "relaxed_in": "r²SCAN+rVV10", "starting_structure": "a measured one from the Crystallography Open Database"}, "values": {"host_band_gap_eV": 2.89, "stable_charges": [1, 0], "further_charges_may_be_stable": true, "transition_levels": [{"charges": "+1/0", "above_valence_band_eV": 2.84, "below_conduction_band_eV": 0.06, "kind": "shallow donor"}]}, "ground_state": {"method": "r²SCAN+rVV10", "program": "our DFT code", "energy_above_hull_meV_per_atom": 0, "magnetic_order": "none"}, "notes_on_the_results": {"notes": ["VASP then ran HSE06 on two of the defect's structures and on the perfect cell, with the atoms held. Those are the states that were stable in r²SCAN or might become so, and the hybrid hasn't tested any other charge. The valence-band top is the perfect cell's highest level, moved by r²SCAN's step from its k-point to the true top, and the gap of 2.9 eV is HSE06's by our DFT code. These values leave out spin–orbit coupling, which narrows the ground state's gap by 0.20 eV.", "As the Fermi level rises through the gap, the defect's charge goes from +1 to 0. (+1/0) is shallow: no deeper state of its electron was found, and a hydrogen-like model with a calculated band mass of 0.24 free-electron masses binds it by roughly 0.055 eV. No negative state was found to be stable in the gap.", "Counting from the valence-band top, the study from r²SCAN+rVV10's energies, in the same gap, has (+1/0) shallow, about 0.055 eV from its own band's edge by a hydrogen-like model.", "At a charge of +1, it has 4 Na at 3.25 to 3.33 Å and 5 K at 3.67 to 3.77 Å, where Te had 4 Na at 3.11 to 3.16 Å and 5 K at 3.52 to 3.65 Å.", "In HSE06 some of the charge is in a band at a charge of 0, so that state is left out.", "These further numbers aren't settled. A state at a charge of 0 isn't counted, since some of the charge is in a band. If it is counted, then by HSE06's own states, at +1 and 0, (+1/0) lies 0.20 eV inside the conduction band. The energy of so spread an electron depends on the cell. At its one k-point, the perfect crystal's lowest empty level lies 0.61 eV above the conduction-band bottom, and the electron gains up to 0.08 eV by exchange with itself.", "A shallow level's depth isn't the hybrid's own, since the model takes its mass and permittivity from the study in r²SCAN. HSE06 often makes so wide a gap too narrow, by a few tenths of an eV or, in the widest, by over 2 eV, so levels may lie further from one edge or both than is given, and one just inside the true gap may be missed.", "The remaining notes are on the crystal's structure and ground state.", "An estimate puts this formula's other structure higher. It rests on a stored DFT result in our DFT code's r²SCAN, shifted by a fit to the scale of our DFT code's r²SCAN+rVV10. Only the shift depends on a structure that a learned potential relaxed."]}, "run_times": {"this_property": ["Our DFT code, r²SCAN single point, 2 runs (12 atoms): 6 s (24 k-points) and 15 s (90 k-points) on 4 vCPUs (Intel Xeon).", "Our DFT code, r²SCAN single point with band energies (12 atoms, 24 k-points, bands at 54 k-points): 7 s on 16 vCPUs (Intel Xeon).", "Our DFT code, r²SCAN single point with band energies, 2 runs (12 atoms, bands at 4 k-points): 9 s (24 k-points) and 12 s (54 k-points) on 4 vCPUs (Intel Xeon).", "Our DFT code, HSE06 single point (12 atoms, 45 k-points): 58 s on 16 vCPUs (Intel Xeon).", "Our DFT code, r²SCAN DFPT Γ-point phonons, permittivity and Born charges with their ground state (12 atoms, 54 k-points, 360-point k-mesh for the field's response in a reduced basis): 7.0 min on 16 vCPUs (Intel Xeon).", "pydefect, finite-size charge corrections, 8 runs: 2 to 4 s each on 4 vCPUs, summing to 20 s.", "Its runs, timed or not, include those on the perfect crystal, and the semilocal search for the defect's structures."]}}